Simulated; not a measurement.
{"defect": "interstitial O", "place": "1.3 Å into the GaN from interface 2, the N face, (000-1), of GaN under Al₂SiO₅", "stack": "Al₂SiO₅ on GaN(0001)", "series": ["interstitial O in a stack of Al₂SiO₅ on GaN(0001), by its depth at interface 2, the N face, (000-1), of GaN under Al₂SiO₅"], "model": "The clean cell has 275 atoms and is 11.5 × 11.5 Å in the plane. It repeats 13 Å of GaN and 11 Å of amorphous Al₂SiO₅, with no vacuum. The cell is a periodic stack of 13 Å of GaN(0001), at its own r²SCAN lattice in the plane, and 11 Å of amorphous Al₂SiO₅, of about 2.8 g/cm³. The channel's two faces have 14 Ga–O, 7 N–Al, 5 N–Si, 3 N–H and 1 Ga–H bonds. The film has just enough oxygen to close every shell. The learned potentials NEP89 and PET-MAD melted the film and cooled it over about 110 ps, with restraints that kept the faces' chosen bonds, the layers and a small dipole, and kept it from crystallising. It was chosen from several such quenches for a clean gap and a weak field in the channel, in r²SCAN. r²SCAN made and undid 12 defects in it, to let it settle, and relaxed its atoms and its period. A real interface has many local structures, and this is only one model.", "method": "Plane-wave PAW DFT in our DFT code, with waves that fade out about a cutoff of 510 eV and end at 561, the one k-point (¼, ¼, ¼) and 0.01 eV of Gaussian smearing. The meta-GGA r²SCAN and the screened hybrid HSE06 each relaxed all the atoms, at a fixed lattice. The learned potential PET-MAD, which knows no charge, relaxed 78 starts near this site and proposed 32 forms. Rough neutral single points, and then the relaxed states' orbitals, suggested which charges could be stable with the Fermi level between about -0.3 and 3.5 eV on HSE06's scale below. No charge past ±4 was tried, nor past ±2 in a cell that differs from the clean one only by an O atom or an added H. r²SCAN relaxed the likeliest forms, and some that were built by rule, with the charge +2, +1, 0, −1 or −2. In each charge that it held, it also relaxed any new form among the lowest two that another learned potential found from those forms and 32 or more distortions. That search had two rounds, whose starts and forms are counted together, repeats included. The second had more and other distortions, and handed up to twice as many forms to r²SCAN. HSE06 relaxed the lowest of them and further starts, with the charge +2, +1, 0, −1 or −2. Each charge's lowest state was then solved again, in every functional, with a free spin and a search for lower electronic states. A charge counts only if it stays at the defect. Its periodic images are removed by this study's own solution of Komsa and Pasquarello's model, with a Gaussian charge and a fitted dipole between layers of calculated permittivity, lined up at the far atoms. As a check, HSE06 relaxed each state again in a cell of twice the area, without that search. A layer's band edges are calculated apart, in the same functional on a k-mesh, and lined up by the potential at its inner atoms. They are the bulk material's, and lack a thin layer's confinement, though a monolayer's are those of the lone sheet. A crystal's have r²SCAN's shift from spin–orbit coupling, which nothing else has, and a glass's lie in the tails of its bands. No energy has vibrations or temperature.", "known_errors": "Against 10 measured levels of dangling bonds at Si and SiC under SiO₂, HSE06 was 0.58 eV off on average (28% of the gap). That failed our check, as it did no better between like cases than predicting no change. On Si its +1/0 levels were on average 0.31 eV too low (28%), and its 0/−1 levels 0.13 eV too high (12%). On SiC those of a C adatom over a second-layer C, which may not be the measured centre, were 2.01 eV too high (62%). On the hollow site, which was tried afterwards, its +1/0 level was 0.43 eV too low (13%), and its 0/−1 level 0.92 eV too high (28%). Against 46 measured levels of main-group defects in bulk crystals, placed in the middle of such stacks' channels, HSE06 gave a value for 43, and was 0.13 eV off on average (7% of the gap). That missed our marks, but beat predicting no change between like cases. Against 24 measured levels of transition metals placed likewise, HSE06 was 0.18 eV off on average (13% of the gap). That passed our check. Against 9 measured levels in insulators, which are less surely assigned, HSE06 gave a value for 7, and was 0.54 eV off on average (8% of the insulator's calculated gap), mostly too low. That missed our marks, but beat predicting no change between like cases. Against 36 measured valence offsets at insulators, HSE06 was 0.73 eV off on average (36% of their size), mostly too low. That missed our marks, but beat predicting no change between like cases. HSE06's isotropic hyperfine couplings were a median of 22% from 9 measured ones. That missed our marks, but beat predicting no change between like cases. A 4×4 k-mesh moved r²SCAN's formation energies of seven defects by up to 0.03 eV (about 1%) in a stack on Si that is 12 Å wide, and a Si vacancy's by 0.18 eV (about 5%) in one of 11 Å. The search for forms had one round unless the method says two, and it can miss a lower one, above all in a glass. After one round, a harder search put some charge over 0.1 eV lower in r²SCAN in 18 of 70 random defects, by 0.55 eV on average (19% of those formation energies) and up to 1.3. After two, a third round did so in 8 of 50 others, by 0.47 eV on average (23% of those formation energies) and up to 1.0. A state with fewer than two unpaired electrons had our DFT code's light search for lower electronic states, and its standard one lowered none of 180 such states. In 139 defects, VASP's r²SCAN levels on the same structures differed by 0.02 eV on average (0.8% of the first layer's HSE06 gap).", "notes": ["In HSE06 these atoms have left their sites in the clean stack, by up to 2.9 Å: in charge +2, N37; in charge −1 and −2, N4. The energies and levels of such a charge include that rearrangement.", "In HSE06's charge +2 the added atom has pushed one of the stack's own over 2 Å away. The place given is the added atom's, and the trap may lie several Å from it.", "In charge +2 it lies 3.6 Å into the GaN from interface 2, the N face, (000-1), of GaN under Al₂SiO₅."], "conventions": "Edges, levels and orbitals count from each functional's own valence edge of GaN, where that layer comes nearest to the defect. A formation energy has the Fermi level there, and exchanges atoms with O₂ molecules. Atoms keep their numbers in the clean stack. The near atoms' places count from the defect's centre, with z across the layers. Each is at its periodic image nearest that, so a bond may cross the cell's edge. An IAO charge is an atom's charge in our DFT code's intrinsic atomic orbitals. A distortion includes any shift of whole layers against each other, which so small a cell can exaggerate.", "band_edges_eV": {"HSE06": {"GaN": {"valence": 0.0, "conduction": 3.21}, "amorphous Al₂SiO₅": {"valence": -0.95, "conduction": 4.77}}, "HISS": {"GaN": {"valence": 0.0, "conduction": 4.06}, "amorphous Al₂SiO₅": {"valence": -1.19, "conduction": 5.57}}, "TASK": {"GaN": {"valence": 0.0, "conduction": 3.11}, "amorphous Al₂SiO₅": {"valence": -0.77, "conduction": 5.75}}, "r²SCAN": {"GaN": {"valence": 0.0, "conduction": 2.36}, "amorphous Al₂SiO₅": {"valence": -0.7, "conduction": 3.91}}, "G₀W₀ from HSE06, in the bulk crystal, on HSE06's scale, with no like correction to the defect's levels": {"known_error": "G₀W₀'s edges aren't shown to be better than the hybrids'. It has no vertex terms or vibrations, its gap of Si is 1.41 eV, or 26% over the 1.12 measured at room temperature, and a start from r²SCAN made seven crystals' gaps 6 to 15% narrower.", "GaN": {"valence": -0.8, "conduction": 3.11}}}, "lowest held charges as the Fermi level rises through the gap of GaN": {"HSE06": ["+2", "0", "−2"], "HISS": ["+2", "0", "−2"], "TASK": ["+2", "0", "−2"], "r²SCAN": ["+2", "0", "−2"]}, "charge_transition_levels": [{"charges": "+2/+1", "eV": {"HSE06": 1.64, "HISS": 1.97, "TASK": 1.34, "r²SCAN": 1.14}, "against GaN": {"in the gap": ["HSE06", "HISS", "TASK", "r²SCAN"]}, "in_HSE06": {"both_charges_can_be_the_lowest": false, "mass_weighted_distortion_angstrom_root_u": 17.0, "note": "The two charges differ in their bonds, so the distortion and any relaxation energy include that rebonding, which may have a barrier.", "from the edges of GaN, eV": {"over_valence": 1.64, "under_conduction": 1.57}, "from the edges of amorphous Al₂SiO₅, eV": {"over_valence": 2.59, "under_conduction": 3.12}, "eV in a cell of twice the area": 1.57}}, {"charges": "+2/0", "eV": {"HSE06": 1.41, "HISS": 1.74, "TASK": 0.98, "r²SCAN": 0.9}, "against GaN": {"in the gap": ["HSE06", "HISS", "TASK", "r²SCAN"]}, "in_HSE06": {"both_charges_can_be_the_lowest": true, "mass_weighted_distortion_angstrom_root_u": 17.7, "note": "The two charges differ in their bonds, so the distortion and any relaxation energy include that rebonding, which may have a barrier.", "from the edges of GaN, eV": {"over_valence": 1.41, "under_conduction": 1.8}, "from the edges of amorphous Al₂SiO₅, eV": {"over_valence": 2.36, "under_conduction": 3.35}, "eV in a cell of twice the area": 1.38}}, {"charges": "+1/0", "eV": {"HSE06": 1.18, "HISS": 1.5, "TASK": 0.63, "r²SCAN": 0.66}, "against GaN": {"in the gap": ["HSE06", "HISS", "TASK", "r²SCAN"]}, "in_HSE06": {"both_charges_can_be_the_lowest": false, "mass_weighted_distortion_angstrom_root_u": 3.1, "from the edges of GaN, eV": {"over_valence": 1.18, "under_conduction": 2.03}, "from the edges of amorphous Al₂SiO₅, eV": {"over_valence": 2.13, "under_conduction": 3.58}, "at the fixed atoms of charge +1": {"vertical_level_eV": 2.38, "relaxation_energy_eV": 1.2}, "at the fixed atoms of charge 0": {"vertical_level_eV": 0.1, "relaxation_energy_eV": 1.09}, "eV in a cell of twice the area": 1.19}}, {"charges": "0/−1", "eV": {"HSE06": 2.79, "HISS": 3.15, "TASK": 2.34, "r²SCAN": 2.04}, "against GaN": {"in the gap": ["HSE06", "HISS", "TASK", "r²SCAN"]}, "in_HSE06": {"both_charges_can_be_the_lowest": false, "mass_weighted_distortion_angstrom_root_u": 8.1, "note": "The two charges differ in their bonds, so the distortion and any relaxation energy include that rebonding, which may have a barrier.", "from the edges of GaN, eV": {"over_valence": 2.79, "under_conduction": 0.42}, "from the edges of amorphous Al₂SiO₅, eV": {"over_valence": 3.74, "under_conduction": 1.98}, "at the fixed atoms of charge −1": {"vertical_level_eV": 0.26, "relaxation_energy_eV": 2.53}, "eV in a cell of twice the area": 2.77}}, {"charges": "0/−2", "eV": {"HSE06": 2.6, "HISS": 3.02, "TASK": 2.13, "r²SCAN": 1.96}, "against GaN": {"in the gap": ["HSE06", "HISS", "TASK", "r²SCAN"]}, "in_HSE06": {"both_charges_can_be_the_lowest": true, "mass_weighted_distortion_angstrom_root_u": 8.8, "note": "The two charges differ in their bonds, so the distortion and any relaxation energy include that rebonding, which may have a barrier.", "from the edges of GaN, eV": {"over_valence": 2.6, "under_conduction": 0.61}, "from the edges of amorphous Al₂SiO₅, eV": {"over_valence": 3.55, "under_conduction": 2.17}, "eV in a cell of twice the area": 2.62}}, {"charges": "−1/−2", "eV": {"HSE06": 2.4, "HISS": 2.88, "TASK": 1.91, "r²SCAN": 1.88}, "against GaN": {"in the gap": ["HSE06", "HISS", "TASK", "r²SCAN"]}, "in_HSE06": {"both_charges_can_be_the_lowest": false, "mass_weighted_distortion_angstrom_root_u": 3.1, "note": "The two charges differ in their bonds, so the distortion and any relaxation energy include that rebonding, which may have a barrier.", "from the edges of GaN, eV": {"over_valence": 2.4, "under_conduction": 0.81}, "from the edges of amorphous Al₂SiO₅, eV": {"over_valence": 3.35, "under_conduction": 2.36}, "at the fixed atoms of charge −1": {"vertical_level_eV": 3.97, "relaxation_energy_eV": 1.57}, "at the fixed atoms of charge −2": {"vertical_level_eV": 0.98, "relaxation_energy_eV": 1.42}, "eV in a cell of twice the area": 2.47}}], "U = E(q+1) + E(q−1) − 2E(q), in eV, by q": {"+1": {"HSE06": -0.46, "HISS": -0.47, "TASK": -0.71, "r²SCAN": -0.48}, "0": {"HSE06": 1.6, "HISS": 1.65, "TASK": 1.72, "r²SCAN": 1.38}, "−1": {"HSE06": -0.39, "HISS": -0.27, "TASK": -0.43, "r²SCAN": -0.16}}, "charge_states": [{"charge": "+2", "formation_energy_eV": {"HSE06": -2.07, "HISS": -3.08, "r²SCAN": -1.15}, "in_HSE06": {"net_spin_moment_mu_B": 2, "atoms": [{"atom": "O276", "bonds_angstrom": {"Ga49": 2.019, "Ga22": 2.027, "Ga54": 2.033, "Ga53": 2.033}, "bond_angles_degrees": [104.8, 106.8, 109.6, 110.1, 110.7, 114.7], "iao_charge": -0.7}, {"atom": "N4", "bonds_angstrom": {"N37": 1.269, "Si269": 1.777}, "bond_angles_degrees": [131.1], "iao_charge": -0.23, "iao_charge_in_the_clean_stack": -0.87}, {"atom": "N37", "bonds_angstrom": {"N4": 1.269, "Ga22": 2.02, "Ga18": 2.063, "Ga19": 2.128}, "bond_angles_degrees": [80.2, 112.0, 113.2, 113.3, 115.9, 116.9], "iao_charge": -0.38, "iao_charge_in_the_clean_stack": -0.85}, {"atom": "Ga18", "bonds_angstrom": {"N13": 1.882, "N3": 1.883, "N33": 1.905, "N37": 2.063}, "bond_angles_degrees": [99.0, 107.5, 107.7, 109.9, 112.7, 118.8], "iao_charge": 0.86, "iao_charge_in_the_clean_stack": 0.84}, {"atom": "Ga22", "bonds_angstrom": {"N8": 1.852, "N9": 1.865, "N37": 2.02, "O276": 2.027}, "bond_angles_degrees": [94.4, 110.0, 111.0, 111.2, 111.6, 116.4], "iao_charge": 0.9, "iao_charge_in_the_clean_stack": 0.85}, {"atom": "Ga49", "bonds_angstrom": {"N64": 1.902, "N33": 1.914, "N34": 1.921, "O276": 2.019}, "bond_angles_degrees": [107.6, 107.7, 108.1, 109.5, 110.5, 113.2], "iao_charge": 0.92, "iao_charge_in_the_clean_stack": 0.85}, {"atom": "Ga53", "bonds_angstrom": {"N68": 1.911, "N41": 1.912, "N36": 1.915, "O276": 2.033}, "bond_angles_degrees": [105.1, 106.7, 107.2, 111.3, 112.1, 113.8], "iao_charge": 0.91, "iao_charge_in_the_clean_stack": 0.86}, {"atom": "Ga54", "bonds_angstrom": {"N69": 1.913, "N38": 1.913, "N42": 1.922, "O276": 2.033}, "bond_angles_degrees": [105.6, 106.4, 107.5, 111.5, 111.9, 113.4], "iao_charge": 0.9, "iao_charge_in_the_clean_stack": 0.85}], "new_bonds_angstrom": {"N4–N37": 1.27, "Ga18–N37": 2.06, "Ga19–N37": 2.13, "Ga22–O276": 2.03, "Ga49–O276": 2.02, "Ga53–O276": 2.03, "Ga54–O276": 2.03, "O217–Al222": 2.19, "O219–Al232": 2.28, "Al231–O256": 2.13}, "broken_bonds_angstrom": {"N4–Ga18": 2.82, "N4–Ga22": 2.76, "N37–Ga49": 3.03, "N37–Ga53": 4.4, "N37–Ga54": 4.42, "Al174–O211": 2.47, "Al178–O241": 2.71, "O219–Al222": 2.76, "O239–Si269": 2.45}, "largest_move_of_a_host_atom_angstrom": {"within 5 Å": 2.91, "beyond": 0.48}, "hirshfeld_spins": {"N4": 0.95, "N37": 0.48}, "hyperfine_couplings_MHz": [{"atom": "Ga22", "isotope": "Ga-69", "isotropic": 77.5, "principal_values": [64.1, 65.0, 103.5]}, {"atom": "Ga18", "isotope": "Ga-69", "isotropic": 52.2, "principal_values": [40.5, 40.8, 75.3]}, {"atom": "N4", "isotope": "N-14", "isotropic": 40.1, "principal_values": [8.7, 48.5, 63.2]}, {"atom": "Si269", "isotope": "Si-29", "isotropic": -24.4, "principal_values": [-32.9, -20.4, -19.8]}], "localised_orbitals": [{"eV": -0.75, "spin": "up", "filling": 1.0, "share_on_the_near_atoms": 0.31, "largest_shares": {"N4": 0.26, "N37": 0.18, "O239": 0.06, "O204": 0.04}}], "included_correction_for_periodic_images_eV": 0.39, "near_atoms_angstrom": {"N37": [-0.37, 0.36, -0.05], "N4": [-0.76, 0.7, -1.21], "Ga22": [1.55, 0.89, 0.28], "Ga18": [-0.9, -1.57, 0.45], "Ga19": [-1.84, 1.8, 0.49], "N3": [0.42, -2.73, -0.24], "N8": [2.72, -0.42, -0.32], "O276": [1.38, 0.88, 2.29], "O273": [1.31, 0.52, -2.44], "Si269": [-0.24, 0.19, -2.83], "N33": [-0.83, -1.42, 2.34], "Ga49": [-0.45, 0.35, 2.98], "O210": [-0.44, -1.4, -2.7], "Ga21": [2.23, -2.18, 0.28], "N13": [-2.55, -1.94, -0.37], "N9": [1.86, 2.62, -0.36], "N34": [-1.7, 1.66, 2.36], "N36": [2.23, -2.18, 2.25], "Ga53": [2.76, -0.47, 2.93], "Ga54": [1.85, 2.75, 2.94], "N38": [0.49, 3.91, 2.26], "N64": [-0.38, 0.37, 4.88], "N41": [4.46, 0.13, 2.27], "N42": [3.58, 3.18, 2.23], "N68": [2.69, -0.4, 4.84], "N69": [1.82, 2.65, 4.85]}}, "change of HSE06's formation energy in a cell of twice the area, eV": 0.07, "higher_forms_without_the_electronic_search": {"HSE06": [{"eV_higher": 0.14, "net_spin_moment_mu_B": 2, "new_bonds_angstrom": {"N8–N37": 1.26, "Ga21–N37": 1.92, "Ga22–O276": 2.06, "Ga49–O276": 2.0, "Ga53–O276": 2.06, "Ga54–O276": 2.02}, "broken_bonds_angstrom": {"N8–Ga21": 2.76, "N8–Ga22": 2.48, "N37–Ga49": 4.07, "N37–Ga53": 2.8, "N37–Ga54": 4.38}}], "r²SCAN": [{"eV_higher": 0.09, "net_spin_moment_mu_B": 2, "new_bonds_angstrom": {"N8–N37": 1.27, "Ga21–N37": 1.92, "Ga22–O276": 2.05, "Ga49–O276": 2.0, "Ga53–O276": 2.06, "Ga54–O276": 2.02}, "broken_bonds_angstrom": {"N8–Ga21": 2.76, "N8–Ga22": 2.49, "N37–Ga49": 4.08, "N37–Ga53": 2.8, "N37–Ga54": 4.38}}, {"eV_higher": 0.13, "net_spin_moment_mu_B": 0, "new_bonds_angstrom": {"N8–N37": 1.24, "Ga22–O273": 2.03, "Ga49–O276": 1.93, "Ga53–O276": 1.97, "Ga54–O276": 1.92, "Al181–O200": 1.93, "O196–Al243": 2.29, "O217–Al271": 2.03}, "broken_bonds_angstrom": {"N8–Ga22": 2.73, "N8–Al177": 3.12, "N12–Al181": 2.41, "N37–Ga49": 3.52, "N37–Ga53": 2.7, "N37–Ga54": 3.97, "Al223–O233": 3.27, "O254–Al271": 3.28}}, {"eV_higher": 0.25, "net_spin_moment_mu_B": 0, "new_bonds_angstrom": {"N8–N37": 1.24, "Ga22–O276": 2.13, "Ga26–N37": 1.87, "Ga49–O276": 1.99, "Ga53–O276": 2.08, "Ga54–O276": 1.99, "Al181–O200": 1.95, "O217–Al271": 2.08}, "broken_bonds_angstrom": {"N8–Ga26": 2.88, "N8–Al177": 3.17, "N12–Al181": 2.37, "N37–Ga49": 4.48, "N37–Ga53": 2.91, "N37–Ga54": 4.01, "Al223–O233": 3.1, "O254–Al271": 3.27}}, {"eV_higher": 0.36, "net_spin_moment_mu_B": 2, "new_bonds_angstrom": {"N8–N37": 1.28, "Ga22–O276": 2.05, "Ga26–N37": 1.94, "Ga49–O276": 2.0, "Ga53–O276": 2.05, "Ga54–O276": 2.02, "O217–Al222": 2.27}, "broken_bonds_angstrom": {"N8–Ga22": 2.54, "N8–Ga26": 2.8, "N37–Ga49": 4.37, "N37–Ga53": 2.82, "N37–Ga54": 4.11, "O219–Al222": 2.53}}, {"eV_higher": 0.49, "net_spin_moment_mu_B": 0, "new_bonds_angstrom": {"N8–N37": 1.24, "Ga22–O273": 2.07, "Ga26–N37": 2.01, "Ga49–O276": 1.94, "Ga53–O276": 1.99, "Ga54–O276": 1.95, "O217–Al271": 2.06}, "broken_bonds_angstrom": {"N8–Ga22": 2.8, "N8–Al177": 3.17, "N37–Ga49": 4.22, "N37–Ga53": 2.82, "N37–Ga54": 3.75, "Al223–O233": 3.33, "O254–Al271": 3.35}}, {"eV_higher": 0.56, "net_spin_moment_mu_B": 0, "new_bonds_angstrom": {"N8–N37": 1.27, "Ga21–N37": 1.95, "Ga22–O273": 2.2, "Ga49–O276": 1.97, "Ga53–O276": 2.01, "Ga54–O276": 1.99}, "broken_bonds_angstrom": {"N8–Ga21": 2.73, "N8–Ga22": 2.49, "N37–Ga49": 4.03, "N37–Ga53": 2.73, "N37–Ga54": 4.26}}, {"eV_higher": 1.87, "net_spin_moment_mu_B": 0, "new_bonds_angstrom": {"N8–O276": 1.52, "Ga22–O273": 2.09, "N37–O276": 1.45, "Ga53–O276": 1.88, "O217–Al271": 2.05}, "broken_bonds_angstrom": {"N8–Al177": 3.26, "N37–Ga53": 3.03, "Al223–O233": 3.34, "O254–Al271": 3.36}}, {"eV_higher": 2.38, "net_spin_moment_mu_B": 0, "new_bonds_angstrom": {"N8–O276": 1.71, "Ga22–O273": 1.95, "Ga22–O276": 1.93, "N37–O276": 1.43, "Al184–O233": 2.29, "O217–Al222": 2.08, "O219–Al232": 2.28}, "broken_bonds_angstrom": {"N8–Al177": 3.13, "Ga22–N37": 3.1, "Al178–O241": 2.75, "O219–Al222": 2.78, "Al223–O233": 3.29, "O274–Si275": 2.42}}, {"eV_higher": 2.56, "net_spin_moment_mu_B": 0, "new_bonds_angstrom": {"Ga22–O273": 2.07, "Ga22–O276": 2.07, "N37–O276": 1.31, "Ga49–O276": 2.03}, "broken_bonds_angstrom": {"Ga22–N37": 2.87, "N37–Ga49": 2.63}}, {"eV_higher": 2.7, "net_spin_moment_mu_B": 0, "new_bonds_angstrom": {"Ga22–O273": 1.99, "Ga22–O276": 1.93, "N37–O276": 1.34, "O217–Al222": 2.28, "Al231–O256": 2.18}, "broken_bonds_angstrom": {"N9–Al220": 2.68, "Ga22–N37": 3.01, "O219–Al222": 2.5}}, {"eV_higher": 2.97, "net_spin_moment_mu_B": 0, "new_bonds_angstrom": {"Ga21–O276": 2.03, "N36–O276": 1.32, "Ga52–O276": 1.96}, "broken_bonds_angstrom": {"Ga21–N36": 2.76, "N36–Ga52": 2.71}}]}}, {"charge": "+1", "formation_energy_eV": {"HSE06": -0.43, "HISS": -1.1, "r²SCAN": -0.02}, "in_HSE06": {"net_spin_moment_mu_B": 1, "atoms": [{"atom": "O276", "bonds_angstrom": {"N4": 1.351, "Ga18": 1.966, "Ga22": 1.984}, "bond_angles_degrees": [112.5, 116.2, 131.3], "iao_charge": -0.41}, {"atom": "N4", "bonds_angstrom": {"O276": 1.351, "Si269": 1.835, "Ga19": 1.974}, "bond_angles_degrees": [99.9, 108.1, 152.0], "iao_charge": -0.25, "iao_charge_in_the_clean_stack": -0.87}, {"atom": "Ga18", "bonds_angstrom": {"N3": 1.871, "N13": 1.88, "N33": 1.888, "O276": 1.966}, "bond_angles_degrees": [97.5, 99.1, 110.5, 112.8, 115.2, 118.4], "iao_charge": 0.9, "iao_charge_in_the_clean_stack": 0.84}, {"atom": "Ga22", "bonds_angstrom": {"N8": 1.866, "N9": 1.89, "N37": 1.92, "O276": 1.984}, "bond_angles_degrees": [96.6, 97.7, 112.2, 114.3, 115.1, 117.7], "iao_charge": 0.9, "iao_charge_in_the_clean_stack": 0.85}], "new_bonds_angstrom": {"N4–O276": 1.35, "Ga18–O276": 1.97, "Ga22–O276": 1.98}, "broken_bonds_angstrom": {"N4–Ga18": 2.83, "N4–Ga22": 2.8}, "largest_move_of_a_host_atom_angstrom": {"within 5 Å": 0.69, "beyond": 0.21}, "hirshfeld_spins": {"N4": 0.64, "O276": 0.14}, "hyperfine_couplings_MHz": [{"atom": "N4", "isotope": "N-14", "isotropic": 39.4, "principal_values": [-2.4, -0.7, 121.2]}, {"atom": "O276", "isotope": "O-17", "isotropic": -12.6, "principal_values": [-63.6, 11.6, 14.3]}, {"atom": "Ga18", "isotope": "Ga-69", "isotropic": 28.3, "principal_values": [19.5, 20.0, 45.2]}, {"atom": "Si269", "isotope": "Si-29", "isotropic": 28.7, "principal_values": [27.8, 28.2, 30.2]}], "localised_orbitals": [{"eV": 1.98, "spin": "down", "filling": 0.0, "share_on_the_near_atoms": 0.86, "largest_shares": {"N4": 0.62, "O276": 0.13}}], "included_correction_for_periodic_images_eV": 0.12, "near_atoms_angstrom": {"O276": [-0.07, 0.03, -0.06], "N4": [-0.79, 0.78, -0.92], "Ga22": [1.67, 0.87, 0.4], "Ga18": [-0.86, -1.68, 0.49], "Ga19": [-1.86, 1.83, 0.36], "Si269": [-0.33, 0.28, -2.63], "O273": [1.27, 0.54, -2.37], "N8": [2.78, -0.43, -0.33], "N37": [1.42, 0.87, 2.31], "N3": [0.47, -2.8, -0.21], "N33": [-0.82, -1.45, 2.36], "O210": [-0.47, -1.34, -2.52], "Ga49": [-0.35, 0.36, 2.9], "Ga21": [2.27, -2.19, 0.29], "N13": [-2.53, -1.93, -0.35], "N9": [1.85, 2.6, -0.35], "N34": [-1.68, 1.64, 2.25]}}, "change of HSE06's formation energy in a cell of twice the area, eV": -0.01, "higher_forms_without_the_electronic_search": {"r²SCAN": [{"eV_higher": 0.42, "net_spin_moment_mu_B": 1, "new_bonds_angstrom": {"N8–N37": 1.38, "Ga22–O273": 2.08, "Ga49–O276": 1.88, "Ga53–O276": 2.0, "Ga54–O276": 1.88}, "broken_bonds_angstrom": {"N8–Ga22": 2.59, "N37–Ga49": 3.62, "N37–Ga54": 3.7}}, {"eV_higher": 0.66, "net_spin_moment_mu_B": 1, "new_bonds_angstrom": {"Ga22–O273": 2.13, "Ga22–O276": 2.01, "N37–O276": 1.35, "Ga49–O276": 1.96}, "broken_bonds_angstrom": {"Ga22–N37": 2.79, "N37–Ga49": 2.63}}, {"eV_higher": 0.84, "net_spin_moment_mu_B": 1, "new_bonds_angstrom": {"Ga22–O273": 2.13, "Ga22–O276": 2.03, "N37–O276": 1.35, "Ga53–O276": 1.95}, "broken_bonds_angstrom": {"Ga22–N37": 2.85, "N37–Ga53": 2.65}}, {"eV_higher": 1.02, "net_spin_moment_mu_B": 1, "new_bonds_angstrom": {"Ga21–O276": 1.97, "N36–O276": 1.35, "Ga52–O276": 1.93}, "broken_bonds_angstrom": {"Ga21–N36": 2.73, "N36–Ga52": 2.68}}, {"eV_higher": 1.06, "net_spin_moment_mu_B": 1, "new_bonds_angstrom": {"Ga22–O273": 2.26, "N37–O276": 1.36, "Ga49–O276": 1.93, "Ga53–O276": 1.93}, "broken_bonds_angstrom": {"N37–Ga49": 2.65, "N37–Ga53": 2.77}}, {"eV_higher": 1.14, "net_spin_moment_mu_B": 1, "new_bonds_angstrom": {"Ga21–O276": 1.97, "N36–O276": 1.35, "Ga48–O276": 1.93}, "broken_bonds_angstrom": {"Ga21–N36": 2.76, "N36–Ga48": 2.68}}]}}, {"charge": "0", "formation_energy_eV": {"HSE06": 0.76, "HISS": 0.4, "r²SCAN": 0.65}, "in_HSE06": {"net_spin_moment_mu_B": 0, "atoms": [{"atom": "O276", "bonds_angstrom": {"N4": 1.445, "Ga18": 1.882, "Ga22": 1.888}, "bond_angles_degrees": [111.8, 112.1, 136.0], "iao_charge": -0.47}, {"atom": "N4", "bonds_angstrom": {"O276": 1.445, "Si269": 1.73, "Ga19": 1.864}, "bond_angles_degrees": [100.6, 105.3, 154.0], "iao_charge": -0.65, "iao_charge_in_the_clean_stack": -0.87}, {"atom": "Ga18", "bonds_angstrom": {"O276": 1.882, "N3": 1.885, "N13": 1.891, "N33": 1.909}, "bond_angles_degrees": [98.7, 99.7, 111.9, 114.0, 115.0, 115.8], "iao_charge": 0.92, "iao_charge_in_the_clean_stack": 0.84}, {"atom": "Ga22", "bonds_angstrom": {"N8": 1.88, "O276": 1.888, "N9": 1.9, "N37": 1.944}, "bond_angles_degrees": [96.8, 99.2, 112.2, 114.4, 116.2, 116.3], "iao_charge": 0.92, "iao_charge_in_the_clean_stack": 0.85}, {"atom": "O239", "bonds_angstrom": {"Si262": 1.589, "Al231": 1.762}, "bond_angles_degrees": [148.8], "iao_charge": -0.92, "iao_charge_in_the_clean_stack": -0.89}, {"atom": "Si269", "bonds_angstrom": {"O180": 1.572, "O273": 1.639, "O210": 1.643, "N4": 1.73}, "bond_angles_degrees": [99.6, 103.9, 104.5, 106.8, 108.3, 131.0], "iao_charge": 1.73, "iao_charge_in_the_clean_stack": 1.7}], "new_bonds_angstrom": {"N4–O276": 1.45, "Ga18–O276": 1.88, "Ga22–O276": 1.89}, "broken_bonds_angstrom": {"N4–Ga18": 2.77, "N4–Ga22": 2.77, "O239–Si269": 2.51}, "largest_move_of_a_host_atom_angstrom": {"within 5 Å": 0.69, "beyond": 0.16}, "localised_orbitals": [{"eV": 0.58, "spin": "both", "filling": 1.0, "share_on_the_near_atoms": 0.82, "largest_shares": {"N4": 0.58, "O276": 0.11}}], "included_correction_for_periodic_images_eV": 0.0, "near_atoms_angstrom": {"O276": [0.0, 0.0, 0.0], "N4": [-0.81, 0.78, -0.91], "Ga18": [-0.82, -1.63, 0.47], "Ga22": [1.64, 0.85, 0.39], "Si269": [-0.3, 0.3, -2.49], "Ga19": [-1.81, 1.78, 0.29], "O273": [1.32, 0.55, -2.34], "N3": [0.48, -2.81, -0.2], "O210": [-0.47, -1.33, -2.49], "N37": [1.44, 0.87, 2.32], "N8": [2.82, -0.43, -0.32], "N33": [-0.81, -1.46, 2.37], "Ga49": [-0.35, 0.36, 2.89], "Ga21": [2.28, -2.18, 0.28], "N13": [-2.51, -1.92, -0.32], "N9": [1.86, 2.6, -0.33], "N34": [-1.68, 1.64, 2.23], "Al231": [-2.32, -1.84, -2.27], "O239": [-2.77, -0.17, -2.58], "O180": [-0.71, 0.84, -3.91], "Si262": [-3.42, 1.18, -2.05]}}, "change of HSE06's formation energy in a cell of twice the area, eV": 0.0, "higher_forms_without_the_electronic_search": {"r²SCAN": [{"eV_higher": 0.53, "net_spin_moment_mu_B": 0, "new_bonds_angstrom": {"Ga22–O273": 2.15, "Ga22–O276": 1.83, "N37–O276": 1.46, "Ga49–O276": 2.02}, "broken_bonds_angstrom": {"Ga22–N37": 2.96}}, {"eV_higher": 0.82, "net_spin_moment_mu_B": 2, "new_bonds_angstrom": {"Ga18–O276": 1.87, "Ga19–O276": 1.98, "Ga22–O276": 1.89}, "broken_bonds_angstrom": {"N4–Ga18": 3.34, "N4–Ga22": 3.29, "O239–Si269": 2.57}}, {"eV_higher": 0.9, "net_spin_moment_mu_B": 0, "new_bonds_angstrom": {"Ga22–O273": 2.15, "Ga22–O276": 1.84, "N37–O276": 1.46, "Ga53–O276": 2.0}, "broken_bonds_angstrom": {"Ga22–N37": 3.03}}, {"eV_higher": 0.99, "net_spin_moment_mu_B": 0, "new_bonds_angstrom": {"Ga21–O276": 1.83, "N36–O276": 1.46, "Ga52–O276": 1.97, "Al174–O251": 2.25}, "broken_bonds_angstrom": {"Ga21–N36": 2.96, "Al184–O251": 2.62}}, {"eV_higher": 1.09, "net_spin_moment_mu_B": 0, "new_bonds_angstrom": {"N33–O276": 1.46, "Ga48–O276": 1.8, "Ga78–O276": 2.3}, "broken_bonds_angstrom": {"N33–Ga48": 3.0}}, {"eV_higher": 1.18, "net_spin_moment_mu_B": 0, "new_bonds_angstrom": {"N37–O276": 1.48, "Ga49–O276": 2.02, "Ga53–O276": 1.8}, "broken_bonds_angstrom": {"N37–Ga53": 2.97}}, {"eV_higher": 1.39, "net_spin_moment_mu_B": 0, "new_bonds_angstrom": {"N8–N37": 1.53, "Ga21–N37": 2.12, "Ga22–O273": 2.12, "Ga49–O276": 1.86, "Ga53–O276": 2.01, "Ga54–O276": 1.86}, "broken_bonds_angstrom": {"N8–Ga22": 2.58, "N37–Ga49": 3.49, "N37–Ga54": 3.74}}]}}, {"charge": "−1", "formation_energy_eV": {"HSE06": 3.55, "HISS": 3.55, "r²SCAN": 2.69}, "in_HSE06": {"net_spin_moment_mu_B": 1, "atoms": [{"atom": "O276", "bonds_angstrom": {"Ga18": 1.853, "Ga22": 1.87, "Ga19": 1.943}, "bond_angles_degrees": [115.7, 117.1, 126.9], "iao_charge": -0.76}, {"atom": "N4", "bonds_angstrom": {"Si269": 1.686, "Si221": 1.851, "Ga19": 2.013}, "bond_angles_degrees": [96.4, 123.6, 138.9], "iao_charge": -0.78, "iao_charge_in_the_clean_stack": -0.87}, {"atom": "Ga18", "bonds_angstrom": {"O276": 1.853, "N3": 1.896, "N13": 1.916, "N33": 1.922}, "bond_angles_degrees": [93.8, 108.6, 111.2, 112.4, 114.7, 115.6], "iao_charge": 0.92, "iao_charge_in_the_clean_stack": 0.84}, {"atom": "Ga22", "bonds_angstrom": {"O276": 1.87, "N8": 1.89, "N9": 1.939, "N37": 1.959}, "bond_angles_degrees": [90.8, 110.5, 111.4, 111.8, 113.5, 117.6], "iao_charge": 0.92, "iao_charge_in_the_clean_stack": 0.85}, {"atom": "Al223", "bonds_angstrom": {"O202": 1.739, "O236": 1.744, "O254": 1.79, "O186": 1.809}, "bond_angles_degrees": [88.0, 98.3, 108.2, 108.5, 125.2, 127.7], "iao_charge": 1.39, "iao_charge_in_the_clean_stack": 1.37}, {"atom": "O233", "bonds_angstrom": {"Si205": 1.608, "Al230": 1.75}, "bond_angles_degrees": [150.2], "iao_charge": -0.9, "iao_charge_in_the_clean_stack": -0.86}], "new_bonds_angstrom": {"N4–Si221": 1.85, "Ga18–O276": 1.85, "Ga19–O276": 1.94, "Ga22–O276": 1.87}, "broken_bonds_angstrom": {"N4–Ga18": 3.69, "N4–Ga22": 3.35, "Al223–O233": 2.72}, "largest_move_of_a_host_atom_angstrom": {"within 5 Å": 1.71, "beyond": 0.41}, "hirshfeld_spins": {"N4": 0.63, "O268": 0.12}, "hyperfine_couplings_MHz": [{"atom": "N4", "isotope": "N-14", "isotropic": 24.9, "principal_values": [-12.9, -12.1, 99.7]}, {"atom": "O268", "isotope": "O-17", "isotropic": -9.5, "principal_values": [-57.5, 14.3, 14.7]}, {"atom": "Si269", "isotope": "Si-29", "isotropic": 35.9, "principal_values": [34.0, 36.4, 37.5]}, {"atom": "O239", "isotope": "O-17", "isotropic": -13.7, "principal_values": [-34.2, -3.7, -3.4]}], "localised_orbitals": [{"eV": 3.63, "spin": "down", "filling": 0.0, "share_on_the_near_atoms": 0.71, "largest_shares": {"N4": 0.6, "O268": 0.12}}], "included_correction_for_periodic_images_eV": 0.1, "near_atoms_angstrom": {"O276": [-0.26, 0.24, 0.36], "Ga22": [1.5, 0.86, 0.42], "Ga18": [-0.82, -1.52, 0.52], "Ga19": [-1.64, 1.61, 0.29], "N4": [-1.07, 1.47, -1.64], "O273": [1.23, 0.63, -2.31], "O210": [-0.5, -1.25, -2.33], "Si269": [-0.35, 0.35, -2.67], "N8": [2.72, -0.4, -0.29], "N3": [0.46, -2.75, -0.14], "N37": [1.46, 0.89, 2.38], "Ga49": [-0.35, 0.37, 2.89], "N33": [-0.83, -1.48, 2.44], "Ga21": [2.26, -2.17, 0.31], "N13": [-2.52, -1.92, -0.27], "N9": [1.86, 2.63, -0.3], "N34": [-1.69, 1.64, 2.31], "Si221": [-1.23, 3.27, -2.03], "O186": [2.74, 3.88, -2.93], "O236": [2.08, 2.05, -4.79], "Al223": [2.55, 3.73, -4.72], "Si205": [4.12, 4.64, -2.41], "O202": [1.43, 4.64, -5.69], "Al230": [4.87, -4.29, -4.41], "O233": [4.25, 5.59, -3.7], "O254": [3.79, 4.02, -5.98]}}, "change of HSE06's formation energy in a cell of twice the area, eV": -0.02, "higher_forms_without_the_electronic_search": {"r²SCAN": [{"eV_higher": 0.05, "net_spin_moment_mu_B": 1, "new_bonds_angstrom": {"N4–Si262": 1.88, "Ga18–O276": 1.86, "Ga19–O276": 1.96, "Ga22–O276": 1.87}, "broken_bonds_angstrom": {"N4–Ga18": 3.41, "N4–Ga22": 3.55, "O239–Si269": 2.82}}, {"eV_higher": 1.18, "net_spin_moment_mu_B": 1, "new_bonds_angstrom": {"Ga18–O276": 2.0, "Ga22–O273": 2.3, "Ga22–O276": 1.81, "Ga49–O276": 2.0}, "broken_bonds_angstrom": {"Ga22–N37": 3.07}}]}}, {"charge": "−2", "formation_energy_eV": {"HSE06": 5.95, "HISS": 6.43, "r²SCAN": 4.57}, "in_HSE06": {"net_spin_moment_mu_B": 0, "atoms": [{"atom": "O276", "bonds_angstrom": {"Ga18": 1.852, "Ga22": 1.862, "Ga19": 1.932}, "bond_angles_degrees": [115.6, 116.5, 127.8], "iao_charge": -0.76}, {"atom": "N4", "bonds_angstrom": {"Si269": 1.656, "Si221": 1.879, "Si262": 1.903, "Ga19": 1.987}, "bond_angles_degrees": [92.7, 94.3, 94.4, 115.8, 119.2, 131.9], "iao_charge": -1.1, "iao_charge_in_the_clean_stack": -0.87}, {"atom": "Ga18", "bonds_angstrom": {"O276": 1.852, "N3": 1.898, "N13": 1.914, "N33": 1.933}, "bond_angles_degrees": [93.1, 109.1, 110.2, 112.1, 114.4, 117.1], "iao_charge": 0.92, "iao_charge_in_the_clean_stack": 0.84}, {"atom": "Ga22", "bonds_angstrom": {"O276": 1.862, "N8": 1.889, "N9": 1.936, "N37": 1.969}, "bond_angles_degrees": [90.3, 110.7, 111.3, 112.3, 112.9, 117.8], "iao_charge": 0.92, "iao_charge_in_the_clean_stack": 0.85}, {"atom": "Al223", "bonds_angstrom": {"O202": 1.744, "O236": 1.751, "O254": 1.798, "O186": 1.811}, "bond_angles_degrees": [87.6, 98.2, 106.5, 107.0, 124.9, 130.8], "iao_charge": 1.39, "iao_charge_in_the_clean_stack": 1.37}, {"atom": "O233", "bonds_angstrom": {"Si205": 1.617, "Al230": 1.757}, "bond_angles_degrees": [148.0], "iao_charge": -0.9, "iao_charge_in_the_clean_stack": -0.86}, {"atom": "O239", "bonds_angstrom": {"Si262": 1.658, "Al231": 1.74}, "bond_angles_degrees": [137.3], "iao_charge": -0.95, "iao_charge_in_the_clean_stack": -0.89}, {"atom": "Si269", "bonds_angstrom": {"O180": 1.571, "O273": 1.656, "N4": 1.656, "O210": 1.657}, "bond_angles_degrees": [100.9, 106.2, 106.7, 111.3, 114.7, 115.7], "iao_charge": 1.73, "iao_charge_in_the_clean_stack": 1.7}], "new_bonds_angstrom": {"N4–Si221": 1.88, "N4–Si262": 1.9, "Ga18–O276": 1.85, "Ga19–O276": 1.93, "Ga22–O276": 1.86}, "broken_bonds_angstrom": {"N4–Ga18": 3.71, "N4–Ga22": 3.61, "Al223–O233": 2.6, "O239–Si269": 2.63}, "largest_move_of_a_host_atom_angstrom": {"within 5 Å": 1.85, "beyond": 0.31}, "included_correction_for_periodic_images_eV": 0.42, "near_atoms_angstrom": {"O276": [-0.25, 0.24, 0.37], "Ga22": [1.51, 0.86, 0.41], "Ga18": [-0.83, -1.51, 0.51], "Ga19": [-1.61, 1.6, 0.24], "N4": [-1.35, 1.4, -1.73], "O273": [1.22, 0.64, -2.24], "O210": [-0.54, -1.21, -2.28], "Si269": [-0.37, 0.4, -2.61], "N8": [2.73, -0.4, -0.28], "N3": [0.46, -2.75, -0.13], "Ga49": [-0.35, 0.37, 2.87], "N37": [1.46, 0.89, 2.38], "N33": [-0.83, -1.48, 2.44], "Ga21": [2.26, -2.17, 0.3], "N13": [-2.53, -1.92, -0.27], "N9": [1.85, 2.63, -0.29], "N34": [-1.68, 1.64, 2.31], "Al231": [-2.33, -1.8, -2.2], "O239": [-2.92, -0.25, -2.73], "Si262": [-3.22, 1.24, -2.05], "Si221": [-1.31, 3.25, -2.05], "O180": [-0.49, 0.55, -4.18], "O186": [2.67, 3.87, -2.91], "O236": [2.08, 2.06, -4.81], "Al223": [2.55, 3.74, -4.71], "Si205": [4.06, 4.64, -2.41], "O202": [1.44, 4.64, -5.7], "Al230": [4.86, -4.3, -4.41], "O233": [4.11, 5.58, -3.72], "O254": [3.79, 4.01, -5.99]}}, "change of HSE06's formation energy in a cell of twice the area, eV": 0.04}], "agreement_of_the_functionals": {"formation_energies_of_one_sign": "5 of 5"}, "run_times": ["r²SCAN relaxation in our DFT code (275 atoms): 123 s on 16 vCPUs (AMD EPYC).", "search of the defect's forms with the learned potential PET-MAD, 2 runs (276 atoms): 263 to 547 s each on 16 vCPUs (AMD EPYC, Intel Xeon).", "r²SCAN single point with a search for lower states in our DFT code (275 atoms): 134 s on 16 vCPUs (AMD EPYC).", "r²SCAN rough single points on the proposed forms in our DFT code, 8 runs (276 atoms): 101 to 422 s each on 16 vCPUs (AMD EPYC, AMD EPYC 9755, Intel Xeon).", "r²SCAN relaxation in our DFT code, 47 runs (275 to 276 atoms): 12 to 42 s each on one H100.", "relaxations with a learned potential, and not DFT, 10 runs (276 atoms): 9 to 19 s each on one shared H100.", "r²SCAN single point with a search for lower states in our DFT code, 8 runs (276 atoms): 13 to 31 s each on one H100.", "HSE06 relaxation in our DFT code (275 atoms): 426 s on 16 vCPUs (AMD EPYC).", "HSE06 single point with a search for lower states in our DFT code (275 atoms): 43 s on one H200.", "HSE06 relaxation in our DFT code, 12 runs (276 to 551 atoms): 22 to 106 s each on one H100.", "HSE06 single point with a search for lower states in our DFT code, 11 runs (276 atoms): 39 to 126 s each on one H100.", "HISS single point with a search for lower states in our DFT code, 6 runs (275 to 276 atoms): 54 to 175 s each on one H100.", "TASK single point with a search for lower states in our DFT code, 5 runs (276 atoms): 14 to 36 s each on one H100.", "TASK single point with a search for lower states in our DFT code (275 atoms): 131 s on 16 vCPUs (AMD EPYC).", "HSE06 relaxation in our DFT code (550 atoms): 34 s on one H200."]}